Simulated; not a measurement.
{"formula": "MnAs", "space_group": "P6_3/mmc", "property": "relaxed structure and ground state", "method": {"name": "PBEsol", "program": "VASP 6.6.1", "in_general": "The crystal is relaxed with density functional theory in VASP, a plane-wave PAW code, using PBEsol, a GGA functional, with spin. DFT starts from a learned potential's guess (PET-MAD or PET-OMat) where that lies near the starting structure, and from the starting structure too where the guess goes far. A few collinear magnetic orders are tried wherever a moment survives, and the relaxation keeps the starting symmetry unless such an order lowers it. All this is at 0 K, for perfectly ordered crystals, without zero-point energy, spin–orbit coupling, a Hubbard U or long-range dispersion forces. VASP gives the energies, forces and stresses, and our own optimiser moves the atoms and the cell, with the stress corrected for the finite cutoff.", "caveats": ["It is sometimes given in P6₃mc, a subgroup of this structure's P6₃/mmc."]}, "caution": "Some of these results are doubtful; see the notes after them.", "values": {"volume_Å3_per_atom": 14.74, "density_g_per_cm3": 7.31, "formation_energy_eV_per_atom": -0.191, "band_gap_eV": 0.0, "magnetic_order": "antiferromagnetic", "net_spin_moment_μB_per_formula_unit": 0.0, "largest_atomic_spin_moment_μB": 2.37}, "structure": {"cell": {"a": 3.589, "c": 5.287}, "sites": [["Mn", "2a", 0, 0, 0], ["As", "2c", "1/3", "2/3", 0.25]], "relaxed_in": "PBEsol", "starting_structure": "a measured one from the Crystallography Open Database", "before_relaxation": {"space_group": "P6_3/mmc", "cell": {"a": 3.71, "c": 5.691}, "sites": [["Mn", "2a", 0, 0, 0], ["As", "2c", "1/3", "2/3", 0.25]]}}, "measured": ["Measured at an unlisted temperature: a = 3.710 Å and c = 5.691 Å (Wyckoff, Crystal Structures, volume 1, 1963; COD 9008898). That cell is probably in the old kX units, and so may be 0.2% too short. The relaxed volume is 13.1% smaller."], "notes_on_the_results": {"notes": ["Relaxed MnAs: space group P6_3/mmc, 4 atoms in the primitive cell, 14.74 Å³ per atom, 7.31 g/cm³", "Neighbours: Mn has 6 As at 2.46 Å and 2 Mn at 2.64 Å [MnAs₆ octahedron, angles 86 to 94°]. As has 6 Mn at 2.46 Å.", "Formation energy: −0.191 eV per atom, from α-Mn (space group I-43m, taken as ferrimagnetic, unlike the real metal) and grey As (space group R-3m).", "Magnetism: antiferromagnetic, with no net moment. Spins are opposed in half of the Mn–Mn pairs at 2.64 Å and in none at 3.59 Å. The spins form (001) layers 2.6 Å apart, two up and two down. The moments within atomic spheres, whose radii are about 0.4 of each atom's shortest bond and so grow with it, are Mn ±2.37; As ±0.08 and 0.00 μB.", "This is the lowest state found from 20 collinear starts. On the structure relaxed from parallel spins, rougher runs with fewer k-points give the states these energies in meV per Mn, by the share of Mn–Mn pairs that are opposed: this order (half at 2.67 Å, none at 3.57 Å and none at 6.19 Å), −8.3; parallel, 0; none at 2.67 Å, 1/3 at 3.57 Å and 2/3 at 6.19 Å, +1.5; none at 2.67 Å, 2/3 at 3.57 Å and 1/3 at 6.19 Å, +37; all at 2.67 Å, none at 3.57 Å and none at 6.19 Å, +38. With each relaxed and with the full k-points, this state lies 9.3 meV per Mn below parallel spins. The list leaves out further states, from +40 up.", "This order shifts atoms by up to 0.01 Å, which is averaged out in the structure above.", "Band gap (PBEsol): none, so it is a metal. The density of states at the Fermi level, averaged over about 0.1 eV, is 0.65 per eV per atom."]}, "run_times": {"this_calculation": ["The learned potential PET-OMat, first guess at the structure, which DFT may not use (4 atoms): 8 s on 4 vCPUs (Intel Xeon).", "VASP, PBEsol single point, 24 runs: from 13 s (4 atoms, 486 k-points, light settings) to 3.8 min (8 atoms, 1,125 k-points, spin-polarised) on 16 vCPUs, summing to 24 min.", "VASP, PBEsol single point, 3 runs (16 atoms, 216 k-points, spin-polarised, light settings): 2.6 to 3.0 min each on 32 vCPUs, summing to 8.4 min.", "The learned potential PET-OMat, finite-difference Hessian to precondition DFT's relaxation, 6 runs: from 7 s (4 atoms) to 11 s (8 atoms) on 4 vCPUs, summing to 51 s.", "VASP, PBEsol relaxation, 6 runs (spin-polarised): from 77 s (4 atoms, 384 k-points, 5 steps) to 5.0 min (8 atoms, 1,125 k-points, 3 steps) on 16 vCPUs, summing to 18 min.", "VASP, PBEsol single point with band energies (8 atoms, 1,125 k-points, bands at 101 k-points, spin-polarised): 3.1 min on 16 vCPUs (AMD EPYC).", "Together these used 17 vCPU-hours."]}}